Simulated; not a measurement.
{"formula": "C11H11N3O6S", "space_group": "Cc", "property": "spin–orbit splittings at the band edges", "method": {"name": "r²SCAN with spin–orbit coupling", "program": "dft", "known_error": "In our tests on 11 semiconductors with no atom heavier than tellurium, r²SCAN's split-off energies were typically 5% under the measured ones (in Carrier and Wei, arXiv:cond-mat/0403409), while its gaps are usually too narrow, and its spin splittings have had only one test against measurement (Sakano et al., arXiv:1205.3005)."}, "notes": ["The bands, and so the gap, were made self-consistent with spin–orbit coupling, with no atom moved.", "Coordinates of k are in the reciprocal axes of the conventional cell."], "caution": "The crystal's structure or ground state is in some doubt; see the notes after the results.", "values": {"r²SCAN_gap_without_the_coupling_eV": 1.97, "r²SCAN_gap_with_the_coupling_eV": 1.97, "valence_top_at": "Γ", "conduction_bottom_at": "near k = (0.25, 0, −0.17)", "valence_spin_splitting_meV": 0, "valence_spin_splitting_coefficient_α_eV_Å": "under 0.05", "conduction_spin_splitting_meV": 0}, "structure": {"cell": {"a": 8.904, "b": 13.196, "c": 10.811, "beta": 94.07}, "sites": [["C", "4a", 0, 0.0053, 0], ["C", "4a", 0.0364, 0.0922, 0.9354], ["C", "4a", 0.1012, 0.2766, 0.4127], ["C", "4a", 0.1352, 0.2833, 0.5384], ["C", "4a", 0.2488, 0.2211, 0.5907], ["C", "4a", 0.2921, 0.1521, 0.3871], ["C", "4a", 0.3044, 0.4679, 0.8413], ["C", "4a", 0.326, 0.1561, 0.5176], ["C", "4a", 0.3377, 0.4432, 0.2785], ["C", "4a", 0.3848, 0.443, 0.9531], ["C", "4a", 0.4547, 0.3819, 0.3252], ["H", "4a", 0.0141, 0.3211, 0.3636], ["H", "4a", 0.0625, 0.0138, 0.5866], ["H", "4a", 0.0765, 0.337, 0.5928], ["H", "4a", 0.153, 0.215, 0.2466], ["H", "4a", 0.1943, 0.3443, 0.8389], ["H", "4a", 0.2789, 0.222, 0.6895], ["H", "4a", 0.2719, 0.425, 0.1933], ["H", "4a", 0.33, 0.0981, 0.2136], ["H", "4a", 0.3558, 0.3748, 1.0017], ["H", "4a", 0.4514, 0.0555, 0.3374], ["H", "4a", 0.4844, 0.3142, 0.2753], ["O", "4a", 0.0319, 0.4487, 0.0117], ["O", "4a", 0.1281, 0.2331, 0.0932], ["O", "4a", 0.1942, 0.408, 0.7912], ["O", "4a", 0.2347, 0.2274, 0.8922], ["O", "4a", 0.3019, 0.0986, 0.0484], ["O", "4a", 0.4533, 0.0902, 0.6904], ["N", "4a", 0.1766, 0.213, 0.3426], ["N", "4a", 0.36, 0.0962, 0.307], ["N", "4a", 0.4446, 0.095, 0.5767], ["S", "4a", 0.1858, 0.1679, 0.9964]], "relaxed_in": "r²SCAN+rVV10", "starting_structure": "a measured one from the Crystallography Open Database"}, "ground_state": {"method": "r²SCAN+rVV10", "program": "dft", "energy_above_hull_meV_per_atom": 305, "magnetic_order": "none"}, "notes_on_the_results": {"notes": ["Without the coupling, neither edge is a threefold level that lies clear of the other bands, so no split-off energy is given.", "Spins at the valence edge: the band's two branches lie within 1 meV of each other. Near Γ they have no splitting that is linear in k, or one with a coefficient under 0.05 eV Å.", "Spins at the conduction edge: the band's two branches lie within 1 meV of each other. The edge lies 0.196 Å⁻¹ from Γ, where time reversal makes them meet, and 3.4 meV lower than the band there. That is more than the splitting, so the edge has been moved by something else, and no linear coefficient describes it.", "The remaining notes are on the crystal's structure and ground state.", "Its volume ends 5% smaller than in the measured structure from which it began. The calculation leaves out thermal and zero-point expansion.", "In our tests on crystals of molecules, so narrow a gap in r²SCAN+rVV10 was typically 25 to 40% narrower than HSE06's, which may itself be too narrow."]}, "run_times": {"this_property": ["r²SCAN single point, 2 runs (64 atoms): 27 s (63 k-points) and 39 s (18 k-points) on 16 vCPUs (Intel Xeon).", "r²SCAN single point with band energies, 3 runs (64 atoms, 18 k-points): from 19 s (bands at 20 k-points) to 52 s (bands at 52 k-points) on 16 vCPUs (Intel Xeon), summing to 98 s.", "r²SCAN+SOC single point with band energies (64 atoms, 18 k-points, with a search for the band edges over many further k-points): 3.2 min on 16 vCPUs (Intel Xeon).", "Together these used 95 vCPU-minutes."]}}